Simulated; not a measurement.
{"formula": "C8H15N3S", "space_group": "P-1", "property": "refractive index and optical absorption", "method": {"name": "r²SCAN+rVV10 by independent particles, moved to HSE06's gap, without excitons, local fields, phonons or spin–orbit coupling", "program": "dft", "known_error": "In our tests on three crystals of molecules or rare-gas atoms the refractive index was 6 to 9% too high, partly because their relaxed cells are denser than the measured ones."}, "notes": ["Local fields, which are strong in a molecule or a molecular ion, would lower the index most along its bonds, and can halve the birefringence.", "The onsets rest on HSE06's gap, which is too narrow in such crystals, and leave out excitons, which lower a real edge and so take back much of that error, or reverse it. In our two tests, that gap lay 0.3 and 0.4 eV above the measured edge of absorption.", "Coordinates of k are in the reciprocal axes of the conventional cell.", "The remaining notes are on the crystal's structure and ground state.", "In a crystal of molecules, the gap in r²SCAN+rVV10 was typically 35 to 45% narrower than by G₀W₀ in our tests."], "structure": {"cell": {"a": 5.858, "b": 7.961, "c": 10.659, "alpha": 82.79, "beta": 88.25, "gamma": 69.46}, "sites": [["C", "2i", 0.036, 0.3728, 0.2632], ["C", "2i", 0.0648, 0.7324, 0.9326], ["C", "2i", 0.1085, 0.7206, 0.4107], ["C", "2i", 0.1645, 0.6503, 0.8105], ["C", "2i", 0.1555, 0.0943, 0.0928], ["C", "2i", 0.2654, 0.2113, 0.2834], ["C", "2i", 0.3569, 0.1282, 0.161], ["C", "2i", 0.386, 0.4785, 0.8356], ["H", "2i", 0.0148, 0.6332, 0.9978], ["H", "2i", 0.1014, -0.0091, 0.1509], ["H", "2i", 0.1654, 0.0413, 0.5753], ["H", "2i", 0.2106, 0.7575, 0.9799], ["H", "2i", 0.2189, 0.7524, 0.7502], ["H", "2i", 0.2448, 0.2063, 0.6414], ["H", "2i", 0.2231, 0.0412, 0.0038], ["H", "2i", 0.2247, 0.1089, 0.3502], ["H", "2i", 0.3277, 0.4613, 0.4001], ["H", "2i", 0.3408, 0.3768, 0.9], ["H", "2i", 0.4105, 0.2415, 0.3268], ["H", "2i", 0.4251, 0.2198, 0.0986], ["H", "2i", 0.4519, 0.4191, 0.7489], ["H", "2i", 0.5115, 0.0024, 0.1836], ["H", "2i", 0.533, 0.5068, 0.8791], ["N", "2i", 0.011, 0.4744, 0.6949], ["N", "2i", 0.1163, 0.161, 0.6122], ["N", "2i", 0.1608, 0.5555, 0.374], ["S", "2i", 0.3297, 0.7728, 0.4788]], "relaxed_in": "r²SCAN+rVV10", "starting_structure": "a measured one from the Crystallography Open Database"}, "values": {"refractive_index_at_long_wavelengths": 1.75, "electronic_permittivity": 3.07, "refractive_index_at_589_nm": 1.79, "refractive_index_at_589_nm_by_polarisation": {"at 34° from c": 1.61, "at 43° from a": 1.76, "at 29° from b": 1.99}, "birefringence_at_long_wavelengths": 0.316, "birefringence_at_589_nm": 0.373, "abbe_number": 23, "onset_of_direct_absorption_at_1_per_μm_eV": 4.24, "onset_above_band_gap_eV": 0.09, "onset_of_direct_absorption_at_10_per_μm_eV": 4.34, "direct_absorption_at_589_nm_per_μm": 0, "efficiency_of_an_ideal_solar_cell_0.5_μm_thick_by_direct_absorption_percent": 0.0}, "ground_state": {"method": "r²SCAN+rVV10", "program": "dft", "energy_above_hull_meV_per_atom": 135, "magnetic_order": "none"}, "notes_on_the_results": {"notes": ["Every transition is moved up by 0.86 eV, which makes the least direct gap 4.24 eV, as in HSE06. The band gap in HSE06 is 4.16 eV, and without phonons nothing is absorbed between the two.", "The transition across r²SCAN+rVV10's least direct gap, at the zone-boundary point k = (0.5, 0.5, 0.5), is forbidden or nearly so: its Kane energy 2|p|²/m is under 0.01 eV. The first transition at that point whose mean Kane energy is 1 eV or more lies 0.12 eV higher. But absorption is strong just above that gap, so the transition across the least direct gap doesn't describe the edge.", "Some polarisation reaches 1 per μm at 4.24 eV, and at 4.89 eV all of them do, a spread of 0.64 eV. The first polarisation lies at 24° from b and the last at 35° from c, 77° apart.", "Up to 11 eV, the mean ε₂, smoothed by 0.1 eV, has peaks of 3.6 at 4.9 eV and 1.1 at 6.7 eV.", "The remaining notes are on the crystal's structure and ground state.", "Its volume ends 6% smaller than in the measured structure from which it began. The calculation leaves out thermal and zero-point expansion."]}, "run_times": {"this_property": ["HSE06 single point with band energies (54 atoms, 18 k-points, bands at 7 k-points): 36 s on 16 vCPUs (Intel Xeon).", "r²SCAN+rVV10 single point with independent-particle optics (54 atoms, 40 k-points, 188 bands, k·p interpolation between the k-points): 68 s on 16 vCPUs (Intel Xeon).", "r²SCAN+rVV10 single point with independent-particle optics (54 atoms, 40 k-points, 1 k-point for the optics, 73 empty bands): 35 s on 16 vCPUs (Intel Xeon).", "Together these used 37 vCPU-minutes."]}}